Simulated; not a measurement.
{"formula": "MgCuAs2", "space_group": "Fmmm", "property": "relaxed structure and formation energy", "method": {"name": "r²SCAN", "program": "dft", "known_error": "On compounds other than oxides and halides in our tests, it missed measured formation enthalpies by 0.06 eV per atom and volumes by 1.6% on average. Its competing phases and elements may have used any of our builds. Put on one zero, their energies agreed within 0.13 meV per atom in nine of ten, but about one magnetic run in fifty ended in another state."}, "notes": ["A learned potential took the relaxation's first steps, and DFT finished it. No distortion of lower symmetry was looked for, except any that an order of spins or orbitals brings, so the crystal may be unstable against one.", "The hull is built from a list of measured and predicted phases of these elements, in the same method. Most of those were relaxed by a learned potential and then loosely by DFT, which in a few left the potential's cell as it was.", "In our tests the cohesive energies of 22 transition metals missed by 0.4 eV per atom on average, and a compound carries its elements' errors in proportion.", "The states at the Fermi level are averaged over about 0.1 eV.", "A label such as As1 counts that element's sites, in the structure's order.", "The formation energy is relative to hcp Mg, fcc Cu and black As (not its usual form).", "Our list of phases has no other structure of this formula, so none was compared."], "structure": {"cell": {"a": 5.319, "b": 5.638, "c": 19.252}, "sites": [["Mg", "8i", 0, 0, 0.1336], ["Cu", "8f", 0.25, 0.25, 0.25], ["As", "8h", 0, 0.2149, 0], ["As", "8i", 0, 0, 0.3329]], "relaxed_in": "r²SCAN", "before_relaxation": {"source": "a calculated one from the Alexandria database", "space_group": "Fmmm", "cell": {"a": 5.334, "b": 5.68, "c": 19.412}, "sites": [["Mg", "8i", 0, 0, 0.1338], ["Cu", "8f", 0.25, 0.25, 0.25], ["As", "8h", 0, 0.218, 0], ["As", "8i", 0, 0, 0.3344]]}}, "values": {"formation_energy_eV_per_atom": -0.221, "energy_above_hull_meV_per_atom": 130, "cohesive_energy_eV_per_atom": 3.06, "band_gap_eV": 0.0, "states_at_fermi_level_per_eV_per_atom": 0.37, "unenhanced_sommerfeld_coefficient_mJ_per_K2_per_mol_of_atoms": 0.88, "density_g_per_cm3": 5.47, "volume_Å3_per_atom": 18.04, "magnetic_order": "none", "dimensions_of_bonding": 3, "is_polar": false, "nearest_neighbours_Å": {"As–As": 2.42, "Cu–As": 2.51, "Mg–As": 2.74}, "neighbours": {"Mg": "6 As (2 at 2.74, 2 at 2.84 and 2 at 2.89 Å) and 4 Cu at 2.96 Å", "Cu": "4 As at 2.51 Å, 4 Cu (2 at 2.66 and 2 at 2.82 Å) and 4 Mg at 2.96 Å [CuAs₄ tetrahedron, angles 101 to 116°]", "As1": "3 As (1 at 2.42 and 2 at 2.69 Å) and 2 Mg at 2.84 Å", "As2": "4 Cu at 2.51 Å and 4 Mg (2 at 2.74 and 2 at 2.89 Å)"}, "shortest_distances_of_other_pairs_Å": {"Mg–Mg": 3.88}, "lowest_mixture_of_other_formulas": [{"formula": "MgAs4", "space_group": "P4_12_12", "share_of_atoms": 0.5, "formation_energy_eV_per_atom": -0.305, "structure_is_from": "the Materials Project"}, {"formula": "Mg3As2", "space_group": "Ia-3", "share_of_atoms": 0.25, "formation_energy_eV_per_atom": -0.794, "structure_is_from": "the Materials Project"}, {"formula": "Cu", "share_of_atoms": 0.25}], "energy_above_that_mixture_meV_per_atom": 130}, "notes_on_the_results": {"notes": ["Through its 6 As, Mg shares edges with 5 Mg and 4 Cu, and corners with 4 Mg (Mg–As–Mg 153 to 154°) and 8 Cu. Through its 4 As, Cu shares edges with 4 Mg and 4 Cu, and corners with 8 Mg and 4 Cu (Cu–As–Cu 101°).", "No moments survive from a start with parallel spins."]}, "run_times": {"relaxation_and_ground_state": ["The learned potential PET-MAD, first guess at the structure, which DFT may not use (8 atoms): 15 s on 4 vCPUs (AMD EPYC).", "r²SCAN single point, 4 runs (8 atoms): from 9 s (243 k-points, light settings) to 23 s (675 k-points) on 4 vCPUs, summing to 57 s.", "r²SCAN relaxation, 2 runs (8 atoms, 6 steps): 9 s (256 k-points) and 23 s (675 k-points) on 16 vCPUs (AMD EPYC).", "r²SCAN single point with band energies (8 atoms, 297 k-points, bands at 282 k-points): 9 s on 16 vCPUs (AMD EPYC).", "Together these used 16 vCPU-minutes."]}}